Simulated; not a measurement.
{"formula": "Co2GaGe2", "space_group": "C2/c", "property": "electric field gradients and quadrupole couplings", "method": {"name": "r²SCAN", "program": "dft", "known_error": "In our tests on 74 crystals, none a known magnet or with a U, 83 quadrupole couplings lay typically 10% from the measured ones, but small ones can be far off, and in four salts with nearly degenerate d orbitals Fe's Mössbauer splittings were mostly 1.6 to 3 times too large."}, "notes": ["The gradients are for atoms at rest. Vzz is the tensor's principal value of largest size. A coupling is the size of eQVzz/h, for the isotope's tabulated quadrupole moment Q (Stone, IAEA, INDC(NDS)-0833, 2021). A site's number counts its element's sites in the structure's order.", "The gradients are those of the magnetic state, whose order, uneven filling of the orbitals or slight distortion can give a site a gradient or an asymmetry that the structure's symmetry forbids. Where it makes a site's atoms differ, the largest is given. An NQR line leaves out the hyperfine field of that order, which would split it.", "The remaining notes are on the crystal's structure and ground state.", "r²SCAN puts the magnetic metals Cr, Fe and Co too low in energy beside many of their compounds, so one that has been made can seem unstable, most of all where that element is among its competing phases.", "r²SCAN can give a metal moments that are too large, or that the real one lacks, and can choose the wrong order."], "caution": "Some of these results are doubtful; see the notes after them.", "structure": {"cell": {"a": 8.827, "b": 7.56, "c": 4.712, "beta": 115.04}, "sites": [["Co", "4e", 0, 0.0688, 0.25], ["Co", "4e", 0, 0.7071, 0.25], ["Ga", "4e", 0, 0.3867, 0.25], ["Ge", "8f", 0.2186, 0.1074, 0.1083]], "relaxed_in": "r²SCAN", "starting_structure": "a calculated one from the Alexandria database"}, "values": {"sites": {"Co1": {"Vzz_1e21_V_per_m2": -4.66, "asymmetry": 0.51, "isotope": "59Co", "quadrupole_coupling_size_MHz": 47.4, "highest_NQR_line_MHz": 9.87}, "Co2": {"Vzz_1e21_V_per_m2": 0.85, "asymmetry": 0.84, "isotope": "59Co", "quadrupole_coupling_size_MHz": 8.64, "highest_NQR_line_MHz": 1.71}, "Ga": {"Vzz_1e21_V_per_m2": 15.5, "asymmetry": 0.4, "Vzz_axis": "at 90° to its shortest bond (to Co)", "isotope": "69Ga", "quadrupole_coupling_size_MHz": 64.3, "highest_NQR_line_MHz": 33.0}, "Ge": {"Vzz_1e21_V_per_m2": -15.1, "asymmetry": 0.16, "isotope": "73Ge", "quadrupole_coupling_size_MHz": 71.7, "highest_NQR_line_MHz": 11.9}}}, "ground_state": {"method": "r²SCAN", "program": "dft", "energy_above_hull_meV_per_atom": 130, "magnetic_order": "antiferromagnetic"}, "notes_on_the_results": {"notes": ["By Löwdin's projections, Ga's p orbital along the axis of Vzz holds 0.50 electrons, and the two across it 0.80 each on average. These counts move charge from anions to cations, so they compare only between sites with like neighbours, and to about 0.03 electron. In our tests such counts followed large changes of a gradient, but not always those of about 10%.", "At Co1, Co2 and Ge, a coarser mesh of k-points may change the gradient by up to a quarter, or by 0.04 × 10²¹ V/m² where it is small.", "Where the asymmetry is near 1, Vzz's sign and axis say little.", "The remaining notes are on the crystal's structure and ground state.", "Another structure of this formula, one from Alexandria in space group P-3m1, lies 80 meV per atom below the crystal."]}, "run_times": {"this_property": ["r²SCAN single point with electric field gradients, 2 runs (20 atoms, spin-polarised): 79 s (320 k-points) and 2.8 min (672 k-points) on 16 vCPUs (AMD EPYC).", "r²SCAN single point (20 atoms, 350 k-points, spin-polarised): 91 s on 16 vCPUs (AMD EPYC).", "Together these used 90 vCPU-minutes."]}}